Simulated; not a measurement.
{"formula": "La2PdAgSb4", "space_group": "P-4m2", "property": "electric field gradients and quadrupole couplings", "method": {"name": "r²SCAN+rVV10", "program": "our DFT code", "known_error": "In our tests on 74 crystals, 83 quadrupole couplings of various elements lay typically 10% from the measured ones, and within 25% four times in five, though small ones can be far off."}, "notes": ["The gradients are for atoms at rest. Vzz is the tensor's principal value of largest size. A coupling is the size of eQVzz/h, for the isotope's tabulated quadrupole moment Q (Stone, IAEA, INDC(NDS)-0833, 2021). A site's number counts its element's sites in the structure's order.", "Spin–orbit coupling is left out, which can move the gradients at and beside Sb. In our tests it moved some heavy elements' by next to nothing, and Bi's in Bi₂Se₃ by over half.", "The gradient at Pd is what is left of large parts that cancel. In our repeats of gradients over 0.3 × 10²¹ V/m² that passed our other checks, our DFT code's and VASP's sizes differed by over a quarter at 3 of 36 sites of Pd and 12 of 55 of Pt."], "caution": "Some of these results are doubtful; see the notes after them.", "structure": {"cell": {"a": 4.452, "c": 10.421}, "sites": [["La", "2g", 0, 0.5, 0.2537], ["Pd", "1a", 0, 0, 0], ["Ag", "1b", 0.5, 0.5, 0], ["Sb", "1c", 0.5, 0.5, 0.5], ["Sb", "1d", 0, 0, 0.5], ["Sb", "2g", 0, 0.5, 0.8426]], "relaxed_in": "r²SCAN+rVV10", "starting_structure": "a calculated one from the Open Quantum Materials Database"}, "values": {"sites": {"La": {"Vzz_1e21_V_per_m2": -0.78, "asymmetry": 0.28, "isotope": "139La", "quadrupole_coupling_size_MHz": 3.91, "highest_NQR_line_MHz": 0.831}, "Pd": {"Vzz_1e21_V_per_m2": 1.85, "asymmetry": 0.0, "isotope": "105Pd", "quadrupole_coupling_size_MHz": 29.6, "highest_NQR_line_MHz": 8.87}, "Ag": {"Vzz_1e21_V_per_m2": 1.98, "asymmetry": 0.0}, "Sb1": {"Vzz_1e21_V_per_m2": -40.7, "asymmetry": 0.0, "Vzz_axis": "along c", "isotope": "121Sb", "quadrupole_coupling_size_MHz": 534, "highest_NQR_line_MHz": 160}, "Sb2": {"Vzz_1e21_V_per_m2": -40.4, "asymmetry": 0.0, "Vzz_axis": "along c", "isotope": "121Sb", "quadrupole_coupling_size_MHz": 531, "highest_NQR_line_MHz": 159}, "Sb3": {"Vzz_1e21_V_per_m2": 11.6, "asymmetry": 0.09, "Vzz_axis": "along c", "isotope": "121Sb", "quadrupole_coupling_size_MHz": 152, "highest_NQR_line_MHz": 45.5}}}, "ground_state": {"method": "r²SCAN+rVV10", "program": "our DFT code", "energy_above_hull_meV_per_atom": 28, "magnetic_order": "none"}, "notes_on_the_results": {"notes": ["By Löwdin's projections, Sb1's p orbital along the axis of Vzz holds 1.38 electrons, and the two across it 1.00 each on average; Sb2's p orbital along the axis of Vzz holds 1.37 electrons, and the two across it 0.99 each on average; Sb3's p orbital along the axis of Vzz holds 1.20 electrons, and the two across it 1.26 each on average. These counts move charge from anions to cations, so they compare only between sites with like neighbours, and to about 0.03 electron. In our tests such counts followed large changes of a gradient, but not always those of about 10%.", "At La, Pd and Ag, a coarser mesh of k-points may change the gradient by up to a quarter, or by 0.04 × 10²¹ V/m² where it is small."]}, "run_times": {"this_property": ["Our DFT code, r²SCAN+rVV10 single point with electric field gradients, 2 runs (8 atoms): 20 s (968 k-points) and 28 s (1,960 k-points) on 16 vCPUs (AMD EPYC).", "Our DFT code, r²SCAN+rVV10 single point (8 atoms, 432 k-points): 44 s on 4 vCPUs (AMD EPYC).", "Together these used 16 vCPU-minutes."]}}